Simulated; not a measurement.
{"formula": "Ga4SnS7", "space_group": "Pc", "property": "Seebeck coefficient against doping and temperature", "of": {"carriers": "holes"}, "method": {"name": "Boltzmann equation at a constant relaxation time, on r²SCAN's bands with spin–orbit coupling", "program": "The DFT code and BoltzTraP2 26.3.1", "known_error": "In our only tests with gaps over 1 eV in r²SCAN, on three oxides and TiCoSb, whose gaps reach 2.2 eV, it fell short of all 14 measured coefficients, typically by a third. Our checks add no k-points between the lines that a note describes, so a value can occasionally be off by several times what they show, above all where many bands cross near an edge, as in a supercell."}, "notes": ["Each mass is that of one parabolic band with as many holes and the same conductivity or Seebeck coefficient.", "The values without an axis are for grains of all orientations side by side. In so low a symmetry the axes are the conductivity's principal ones, which are found anew at each doping and temperature.", "While one sign of carrier conducts, the coefficient depends on how the relaxation time changes with energy, and not on its length. The second set of values has scattering in proportion to the density of states, which in doped crystals missed measurements by more, nearly always falling short, and sometimes had the wrong sign.", "The highest power factor is sought among the dopings of 10¹⁷ to 10²¹ per cm³ that give the coefficient the carriers' own sign, and leave the Fermi level within 0.5 eV of the gap.", "Doping only moves the Fermi level in the static crystal's bands, which is crude at 10²¹ per cm³. Phonon drag and polarons are left out, and whether the crystal can be so doped or so heated isn't calculated.", "The remaining notes are on the crystal's structure and ground state.", "The gap in r²SCAN is typically 20 to 30% too narrow, by our tests."], "structure": {"cell": {"a": 7.31, "b": 6.42, "c": 12.515, "beta": 106.36}, "sites": [["Ga", "2a", 0, 0.0605, 0], ["Ga", "2a", 0.2491, 0.4251, 0.508], ["Ga", "2a", 0.3703, 0.2469, 0.2424], ["Ga", "2a", 0.5044, 0.0726, 0.0022], ["Sn", "2a", 0.8489, 0.3677, 0.1984], ["S", "2a", 0.0916, 0.0642, 0.1915], ["S", "2a", 0.2163, 0.2435, 0.9294], ["S", "2a", 0.3629, 0.4198, 0.6924], ["S", "2a", 0.4771, 0.2628, 0.4367], ["S", "2a", 0.6029, 0.0608, 0.1935], ["S", "2a", 0.7325, 0.2586, 0.9565], ["S", "2a", 0.9626, 0.2702, 0.4358]], "relaxed_in": "r²SCAN", "starting_structure": "a measured one from the Crystallography Open Database"}, "values": {"net_doping_per_cm3": [1e+18, 1e+19, 1e+20, 1e+21], "seebeck_coefficient_microvolt_per_K": {"300 K": [595, 397, 209, 65], "600 K": [683, 485, 289, 106], "900 K": [725, 527, 329, 137]}, "seebeck_coefficient_with_scattering_by_density_of_states_microvolt_per_K": {"300 K": [533, 336, 151, 29], "600 K": [626, 428, 233, 60], "900 K": [676, 477, 280, 92]}, "seebeck_coefficient_by_axis_microvolt_per_K": {"best conducting": {"300 K": [588, 391, 202, 62], "600 K": [677, 479, 284, 102], "900 K": [721, 523, 326, 134]}, "second": {"300 K": [598, 400, 211, 62], "600 K": [682, 483, 287, 102], "900 K": [721, 522, 324, 130]}, "third": {"300 K": [null, null, null, null], "600 K": [null, null, null, null], "900 K": [null, null, null, 167]}}, "conductivity_over_relaxation_time_1e18_per_ohm_m_s": {"300 K": [0.014, 0.14, 1.4, 10], "600 K": [0.011, 0.11, 1.0, 8.1], "900 K": [0.0081, 0.081, 0.79, 6.4]}, "conductivity_over_relaxation_time_by_axis_1e18_per_ohm_m_s": {"best conducting": {"300 K": [0.022, 0.21, 2.0, 14], "600 K": [0.015, 0.15, 1.5, 11], "900 K": [0.011, 0.11, 1.1, 8.8]}, "second": {"300 K": [0.018, 0.18, 1.7, 13], "600 K": [0.013, 0.13, 1.3, 10], "900 K": [0.01, 0.099, 0.97, 7.8]}, "third": {"300 K": [null, null, null, null], "600 K": [null, null, null, null], "900 K": [null, null, null, 2.6]}}, "fermi_level_below_the_valence_band_top_eV": {"300 K": [-0.12, -0.06, 0.01, 0.13], "600 K": [-0.29, -0.17, -0.05, 0.11], "900 K": [-0.5, -0.32, -0.14, 0.07]}, "conductivity_mass_in_electron_masses": {"300 K": [2.0, 2.0, 2.1, 2.8], "600 K": [2.6, 2.6, 2.7, 3.5], "900 K": [3.5, 3.5, 3.6, 4.4]}, "seebeck_mass_in_electron_masses": {"300 K": [2.2, 2.2, 2.2, 2.2], "600 K": [2.2, 2.2, 2.2, 1.9], "900 K": [2.0, 2.0, 2.0, 1.8]}, "highest_power_factor_over_relaxation_time_1e10_W_per_m_K2_s": {"300 K": 6.6, "600 K": 12, "900 K": 13}, "doping_at_that_power_factor_per_cm3": {"300 K": 2e+20, "600 K": 4e+20, "900 K": 5e+20}, "seebeck_coefficient_at_that_power_factor_microvolt_per_K": {"300 K": 147, "600 K": 177, "900 K": 187}, "gap_of_these_bands_eV": 2.69}, "ground_state": {"method": "r²SCAN", "program": "dft", "energy_above_hull_meV_per_atom": 0, "magnetic_order": "none"}, "notes_on_the_results": {"notes": ["The bands have a gap of 2.69 eV, against a gap of 2.70 eV without spin–orbit coupling.", "The sums count the calculated bands' states within 1.2 eV of the band edges, with BoltzTraP2's limit on the Fermi function's argument (fd._FD_XMAX) set to 60. For the second set, our script finds the mean squared velocity at each energy in bins of 0.005 meV, on up to eight randomly shifted k-meshes.", "BoltzTraP2 interpolated the bands from 1,327 k-points that symmetry leaves distinct, and misses further points near the edges by about 1 meV. The crystal's lattice planes lie up to 12.0 Å apart, so each k-point near a band edge was put on a line of 16 across the zone, at right angles to those planes. As a check, the sums were repeated with lines of half as many, and with a Fourier series that is smoother from one line to the next, each time with other random shifts. That changes the given tables of Seebeck coefficients and conductivities by 5% or less, with a coefficient's size taken as at least 86 μV/K and at most 500. Any that it changes by over 5%, or doesn't give, is null, as is an axis's coefficient wherever its conductivity is. So is any mass or power factor that rests on one, or itself changes by over 10%, or whose best doping isn't settled."]}, "run_times": {"this_property": ["r²SCAN+SOC single point with band energies, 3 runs (24 atoms, 24 k-points): from 35 s (bands at 26 k-points) to 2.9 min (bands at 114 k-points) on 16 vCPUs (AMD EPYC), summing to 5.8 min.", "r²SCAN+SOC single point with band energies, 7 runs (24 atoms, 24 k-points, bands at 165 k-points): 3.2 to 15 min each on 16 vCPUs (Intel Xeon), summing to 65 min.", "BoltzTraP2, band interpolation and Boltzmann transport, 3 runs (24 atoms, 40 bands): from 30 s (667 irreducible k-points) to 46 s (1,327 irreducible k-points) on 4 vCPUs (AMD EPYC), summing to 1.9 min.", "Together these used 19 vCPU-hours."]}}